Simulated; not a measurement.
{"formula": "Ti6Si2B", "space_group": "P-62m", "property": "orbital make-up of the electronic states", "method": {"name": "r²SCAN, with Löwdin's projections of the states", "program": "our DFT code", "known_error": "In our tests on 61 crystals, our DFT code and VASP agreed within 0.05 eV on a centre and 1 point on a share nine times in ten, but another choice of orbitals often changes a share by 10 to 60% of itself, and typically moves a centre by 0.1 eV, or by 0.3 for an early metal's d and 0.7 for a metal's p."}, "notes": ["Our DFT code projects the states on free atoms' orbitals, made orthogonal by Löwdin's method, and our own script averages over energy, so counts and shares are approximate.", "A shell's centre is the mean energy of the middle 80% of its filled states, over all its element's atoms, and its marks are the means around their 10% and 90% points. Its count includes its share of the bonds, so a formally empty shell has one too.", "Energies are from the Fermi level, and states are counted down to −17 eV. A shell may have gaps between its marks, so its centre is a mean and needn't be a level. Weight in a distant band can pull a mark far out, and the centre too.", "Densities of states are of both spins, and are converged to about 5%, except beside narrow peaks and in dips. Those at the Fermi level are averaged over about 0.1 eV, so beside a steep edge they take in its tail.", "The rest of the states lies in shells that aren't named, such as most elements' outer s, or in no orbital, as between the atoms. Most metals' empty p shells aren't projected on, so their neighbours' counts and shares take in part of that weight."], "structure": {"cell": {"a": 6.771, "c": 3.305}, "sites": [["Ti", "3f", 0.2386, 0, 0], ["Ti", "3g", 0.5998, 0, 0.5], ["Si", "2c", "1/3", "2/3", 0], ["B", "1b", 0, 0, 0.5]], "relaxed_in": "r²SCAN", "starting_structure": "a measured one from the Crystallography Open Database"}, "values": {"filled_shells": {"Ti 3d": {"electrons_per_atom": 2.9, "centre_eV": -1.33, "lower_mark_eV": -4.2, "upper_mark_eV": -0.2}, "Si 3p": {"electrons_per_atom": 3.2, "centre_eV": -2.79, "lower_mark_eV": -4.5, "upper_mark_eV": -1.2}, "B 2p": {"electrons_per_atom": 2.8, "centre_eV": -2.25, "lower_mark_eV": -3.9, "upper_mark_eV": -1.0}}, "states_at_the_fermi_level_per_eV_per_atom": 0.52, "mean_states_per_eV_per_atom_in_ranges_from_the_fermi_level": {"−1.5 to 0 eV": 0.95, "−0.3 to 0 eV": 0.94, "0 to 0.3 eV": 0.42, "0 to 1.5 eV": 0.74}, "shares_at_the_fermi_level_percent": {"Ti 3d": 90, "Si 3p": 4, "B 2p": 1, "the rest": 5}, "states_at_the_fermi_level_per_eV_per_atom_of_its_element": {"Ti 3d": 0.7, "Si 3p": 0.094, "B 2p": 0.043}}, "ground_state": {"method": "r²SCAN", "program": "our DFT code", "energy_above_hull_meV_per_atom": 0, "magnetic_order": "none"}, "notes_on_the_results": {"notes": ["Within 1.5 eV of the Fermi level the density of states, per eV and atom and averaged over about 0.1 eV, is highest (1.72) at −0.50 eV. It stays above half of that from −0.93 to −0.12 eV. Within 1.5 eV of the Fermi level it is lowest (0.28) at −1.20 eV."]}, "run_times": {"this_property": ["Our DFT code, r²SCAN single point with density of states (9 atoms, 396 k-points, 2,420-point k-mesh for the density of states): 36 s on 4 vCPUs (AMD EPYC)."]}}